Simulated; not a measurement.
{"material": "amorphous Ge₄₈As₂₀S₂₀Se₁₂", "family": "selector and phase-change alloys", "design": {"base": "Ge", "second": "S", "second_percent": 20, "third": "Se", "third_percent": 12, "fourth": "As", "fourth_percent": 20}, "nominal_atomic_percent": {"As": 20.0, "Ge": 48.0, "S": 20.0, "Se": 12.0}, "method": "One cell of this glass, which learned potentials quenched from the melt and DFT then relaxed. One cell's values scatter about the glass's. The melts were cooled under a load, which was chosen to bring six trial glasses near their measured densities. So fast a quench leaves more disorder than a real glass has, and the composition may really crystallise or unmix. VASP then calculated the cells in r²SCAN+rVV10 at one k-point, without spin. A cell counts as relaxed if no force is over 0.15 eV/Å. A learned potential proposes how the ions follow a strain or a field, and directions in which it slides are pinned. That can leave one cell's modulus a fifth too high. The moduli are Voigt's averages, an upper bound. Neighbours are counted within 0.4 Å of the sum of their covalent radii but not across four-membered rings, and their means are over the atoms. The mean bond length averages each kind of bond's median. The formation energy is from the elements' crystals and molecules, whose runs had their own cutoff and k-meshes, with no correction. The electrons' responses are plain r²SCAN's. The spectrum is of independent electrons on a finer mesh, with the empty bands raised by HSE06's shift. Tauc's line is fitted where α is 100,000 to 400,000 per cm. The index is at 1550 nm, from that spectrum alone. The index leaves out the defects' absorption, below the Tauc gap or under 0.25 eV in r²SCAN. A nearly gapless cell's index can be a fifth from the others'.", "check_against_measurements": {"summary": "Against measurements on chalcogenide films and glasses, this method's mean error, and its root-mean-square error in a change, were: density 3% low and 4% (32 cases, and 1 with no value); Young's modulus 14% low and 20% (32 cases); index 7% high and 11% (18 cases); dielectric constant κ 4% high and 24% (8 cases, and 2 with no value); Tauc gap 22% low and 29% (27 cases). Over amorphous materials of all sorts, they were 1% high and 2% for 50 bond lengths, and 1% high and 13% for 53 coordination numbers. Between like materials the Tauc gap did no better than predicting no change. There were too few cases to judge dielectric constant κ. No formation energy or thermal conductivity was compared.", "properties": {"density": {"bar": "met", "least_change_taken_as_resolved": "10%"}, "Young's modulus": {"bar": "missed, with an error in a change of 20%, against a bar of 13% and 44% for predicting no change", "least_change_taken_as_resolved": "22%"}, "refractive index": {"bar": "missed, with an error in a change of 11%, against a bar of 3.5% and 22% for predicting no change", "least_change_taken_as_resolved": "13%"}, "mean bond length": {"bar": "missed, with an error in a change of 2.7% among films, against a bar of 2% and 22% for predicting no change", "least_change_taken_as_resolved": "4%"}, "mean coordination number": {"bar": "missed, with an error in a change of 13% (15% among films), against a bar of 10% and 69% for predicting no change", "least_change_taken_as_resolved": "17%"}}, "failed": {"Tauc gap, between like materials": "an error in a change of 29%, against a bar of 9% and 24% for predicting no change"}}, "atoms_in_the_cell": {"As": 20, "Ge": 48, "S": 20, "Se": 12}, "density_g_per_cm3": 4.443, "youngs_modulus_gpa": 37.759, "mean_coordination": 3.18, "mean_bond_length_angstrom": 2.43, "formation_energy_ev_per_atom": -0.037, "refractive_index": 4.109, "tauc_gap_ev": 0.469, "bulk_modulus_gpa": 27.159, "shear_modulus_gpa": 14.886, "hse06_gap_between_levels_at_gamma_ev": 0.687, "failures": ["It gave no response to a field. Its ε∞ was very uneven or far too large, as a level in the gap can make it, and is left out."], "structure_from_the_learned_potential": {"cubic_cell_side_angstrom": 13.482, "positions_angstrom": {"As": [[8.569, 9.827, 6.081], [10.343, 8.172, 6.682], [2.855, 0.415, 7.867], [6.453, 6.997, 8.176], [0.554, 11.668, 9.498], [7.193, 7.519, 10.489], [12.353, 9.268, 7.659], [12.214, 11.735, 7.795], [2.264, 13.22, 0.312], [13.033, 13.26, 11.14], [7.327, 9.436, 13.127], [9.368, 10.619, 9.64], [4.08, 6.853, 8.873], [4.795, 7.155, 11.259], [7.198, 9.986, 10.705], [2.212, 10.632, 6.147], [2.477, 4.569, 13.184], [1.35, 6.563, 0.676], [4.806, 3.051, 10.629], [7.924, 13.152, 12.33]], "Ge": [[0.609, 3.179, 12.507], [6.455, 13.235, 10.199], [6.33, 8.829, 6.541], [0.505, 5.397, 2.799], [10.832, 9.303, 11.089], [13.311, 9.679, 10.839], [7.183, 11.719, 8.272], [0.038, 12.005, 0.371], [10.699, 2.321, 1.529], [1.504, 1.42, 1.917], [7.682, 4.675, 1.742], [12.538, 6.379, 11.281], [0.181, 10.741, 2.645], [3.189, 8.333, 3.557], [1.529, 1.019, 11.835], [10.315, 7.297, 0.768], [0.53, 8.867, 5.831], [3.228, 9.911, 13.397], [8.514, 1.508, 0.426], [5.1, 3.781, 6.626], [12.392, 3.9, 10.871], [2.083, 6.31, 4.504], [1.432, 0.68, 4.346], [10.146, 12.532, 11.205], [1.289, 2.27, 7.463], [3.934, 4.399, 8.75], [7.332, 4.902, 7.013], [4.494, 12.098, 3.364], [9.686, 3.904, 4.841], [6.717, 13.138, 6.295], [11.071, 5.752, 7.694], [7.147, 11.657, 0.655], [8.421, 9.35, 3.653], [9.034, 0.216, 3.659], [11.381, 7.459, 4.541], [8.783, 11.509, 2.5], [0.359, 12.239, 5.89], [12.192, 5.681, 0.229], [11.994, 1.62, 9.787], [5.313, 7.62, 4.578], [2.494, 10.65, 3.715], [3.326, 1.129, 10.192], [4.336, 5.266, 4.788], [8.705, 4.855, 11.684], [13.458, 8.284, 3.435], [4.762, 1.279, 6.428], [2.375, 3.799, 2.057], [9.79, 9.482, 13.318]], "S": [[7.397, 3.317, 13.188], [9.23, 4.355, 8.09], [3.985, 9.253, 11.311], [10.776, 4.016, 12.556], [8.711, 0.625, 5.819], [8.349, 6.35, 0.052], [3.839, 0.691, 4.222], [0.727, 9.905, 12.95], [11.588, 5.289, 5.304], [4.427, 12.837, 11.014], [8.002, 5.598, 5.009], [5.106, 12.392, 1.198], [12.982, 2.165, 0.843], [10.044, 4.327, 2.405], [11.108, 0.989, 3.301], [9.66, 7.442, 3.032], [1.383, 6.896, 6.544], [10.547, 7.13, 10.468], [12.372, 11.512, 4.328], [6.366, 11.662, 4.549]], "Se": [[4.68, 4.099, 2.737], [6.487, 8.435, 2.655], [0.816, 7.578, 10.22], [6.493, 2.009, 9.271], [1.532, 4.149, 8.885], [10.669, 11.325, 1.052], [12.453, 1.784, 7.465], [5.141, 10.406, 7.867], [7.36, 1.497, 2.537], [3.54, 7.651, 1.205], [9.712, 1.065, 9.833], [1.43, 2.94, 5.191]]}}, "structure_relaxed_by_dft": {"cubic_cell_side_angstrom": 13.494, "positions_angstrom": {"As": [[8.561, 9.814, 6.063], [10.328, 8.174, 6.673], [2.758, 0.451, 7.75], [6.549, 6.914, 8.277], [0.522, 11.77, 9.419], [7.339, 7.545, 10.555], [12.368, 9.257, 7.622], [12.17, 11.716, 7.736], [2.352, 13.366, 0.183], [12.846, 13.194, 11.106], [7.476, 9.576, 13.163], [9.45, 10.903, 9.783], [4.21, 6.812, 9.055], [4.976, 7.146, 11.423], [7.346, 10.062, 10.752], [2.115, 10.677, 6.123], [2.484, 4.538, 13.145], [1.356, 6.536, 0.653], [4.773, 2.806, 10.526], [7.398, 13.483, 12.174]], "Ge": [[0.536, 3.222, 12.5], [6.185, 12.77, 10.121], [6.375, 8.642, 6.509], [0.482, 5.394, 2.833], [10.957, 9.482, 11.081], [13.437, 9.72, 10.81], [7.008, 11.423, 8.155], [0.164, 12.01, 0.308], [10.704, 2.325, 1.668], [1.5, 1.413, 1.865], [7.783, 4.827, 1.93], [12.492, 6.424, 11.202], [0.226, 10.728, 2.59], [3.212, 8.249, 3.576], [1.328, 1.026, 11.781], [10.353, 7.343, 0.749], [0.544, 8.815, 5.763], [3.298, 9.901, 0.006], [8.418, 1.425, 0.754], [5.166, 3.806, 6.63], [12.322, 3.917, 10.829], [2.166, 6.203, 4.5], [1.438, 0.581, 4.226], [9.778, 12.891, 11.485], [1.24, 2.332, 7.341], [3.947, 4.371, 8.75], [7.434, 4.876, 7.084], [4.47, 12.143, 3.376], [9.818, 3.949, 4.871], [6.748, 13.024, 6.299], [11.124, 5.791, 7.723], [7.195, 11.858, 0.555], [8.405, 9.472, 3.576], [9.163, 0.304, 3.843], [11.403, 7.55, 4.527], [8.811, 11.699, 2.466], [0.242, 12.233, 5.777], [12.18, 5.684, 0.152], [11.917, 1.627, 9.746], [5.377, 7.559, 4.503], [2.526, 10.609, 3.709], [3.122, 0.989, 10.116], [4.438, 5.216, 4.714], [8.558, 4.717, 11.848], [13.484, 8.231, 3.316], [4.972, 1.313, 6.804], [2.367, 3.792, 2.033], [9.937, 9.572, 13.327]], "S": [[7.378, 3.365, 0.039], [9.331, 4.35, 8.158], [4.195, 9.261, 11.461], [10.744, 4.029, 12.583], [8.883, 0.307, 6.048], [8.383, 6.398, 0.075], [3.802, 0.66, 4.171], [0.854, 9.898, 12.895], [11.728, 5.403, 5.353], [4.013, 12.485, 10.684], [8.135, 5.675, 5.13], [5.116, 12.401, 1.213], [12.952, 2.102, 0.826], [10.173, 4.429, 2.502], [11.239, 1.122, 3.544], [9.644, 7.525, 3.016], [1.567, 6.942, 6.552], [10.578, 7.345, 10.36], [12.304, 11.45, 4.233], [6.4, 11.68, 4.48]], "Se": [[4.716, 4.097, 2.62], [6.483, 8.511, 2.582], [0.852, 7.559, 10.208], [6.298, 1.655, 9.054], [1.515, 4.21, 8.771], [10.79, 11.352, 1.154], [12.411, 1.782, 7.412], [4.985, 10.143, 7.695], [7.482, 1.775, 3.049], [3.544, 7.588, 1.216], [9.589, 1.304, 9.895], [1.309, 2.887, 5.038]]}}, "run_times": ["melt and quench on a learned NEP in LAMMPS, and an anneal on PET-MAD-S 1.6, 6 runs (100 atoms): 921 to 1,142 s each on 4 vCPUs (AMD EPYC, Intel Xeon).", "r²SCAN+rVV10 relaxation in VASP, 6 runs (100 atoms): 892 to 1,723 s each on 16 vCPUs (AMD EPYC).", "r²SCAN response to a field in VASP, 3 runs (100 atoms): 1,568 to 5,791 s each on 16 vCPUs (AMD EPYC, Intel Xeon).", "r²SCAN+rVV10 force constants in VASP, 3 runs (100 atoms): 419 to 710 s each on 16 vCPUs (AMD EPYC, Intel Xeon).", "r²SCAN+rVV10 elastic constants in VASP, 6 runs (100 atoms): 644 to 1,249 s each on 16 vCPUs (AMD EPYC, Intel Xeon).", "HSE06 levels in VASP, 4 runs (100 atoms): 186 to 247 s each on 16 vCPUs (AMD EPYC).", "r²SCAN optical spectrum in VASP, 4 runs (100 atoms): 369 to 727 s each on 16 vCPUs (AMD EPYC).", "r²SCAN response to a field in VASP, with no result: 141 s on 16 vCPUs (AMD EPYC)."]}